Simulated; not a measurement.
{"formula": "Nb2Cu2GeSi", "space_group": "P4mm", "property": "electric field gradients and quadrupole couplings", "method": {"name": "r²SCAN", "program": "dft", "known_error": "In our tests on 74 crystals, 83 quadrupole couplings of various elements lay typically 10% from the measured ones, and within 25% four times in five, though small ones can be far off."}, "notes": ["The gradients are for atoms at rest. Vzz is the tensor's principal value of largest size. A coupling is the size of eQVzz/h, for the isotope's tabulated quadrupole moment Q (Stone, IAEA, INDC(NDS)-0833, 2021). A site's number counts its element's sites in the structure's order.", "At Nb1, Nb2, Ge and Si, a coarser mesh of k-points may change the gradient by up to a quarter, or by 0.04 × 10²¹ V/m² where it is small."], "values": {"sites": {"Nb1": {"Vzz_1e21_V_per_m2": -1.4, "asymmetry": 0.0, "isotope": "93Nb", "quadrupole_coupling_size_MHz": 10.8, "highest_NQR_line_MHz": 1.81}, "Nb2": {"Vzz_1e21_V_per_m2": -2.22, "asymmetry": 0.0, "isotope": "93Nb", "quadrupole_coupling_size_MHz": 17.2, "highest_NQR_line_MHz": 2.86}, "Cu": {"Vzz_1e21_V_per_m2": 0.76, "asymmetry": 0.28, "Vzz_axis": "along c", "isotope": "63Cu", "quadrupole_coupling_size_MHz": 4.02, "highest_NQR_line_MHz": 2.04}, "Ge": {"Vzz_1e21_V_per_m2": 1.57, "asymmetry": 0.0, "isotope": "73Ge", "quadrupole_coupling_size_MHz": 7.45, "highest_NQR_line_MHz": 1.24}, "Si": {"Vzz_1e21_V_per_m2": 0.08, "asymmetry": 0.0}}}, "structure": {"cell": {"a": 3.587, "c": 6.683}, "sites": [["Nb", "1a", 0, 0, 0], ["Nb", "1b", 0.5, 0.5, 0.2713], ["Cu", "2c", 0.5, 0, 0.6479], ["Ge", "1a", 0, 0, 0.3981], ["Si", "1b", 0.5, 0.5, 0.8813]], "relaxed_in": "r²SCAN", "starting_structure": "a calculated one from the Open Quantum Materials Database"}, "ground_state": {"method": "r²SCAN", "program": "dft", "energy_above_hull_meV_per_atom": 0, "magnetic_order": "none"}, "notes_on_the_results": {"notes": ["By Löwdin's projections, Cu's d orbitals hold 9.69 electrons, and dxy + dx²−y² − (dxz + dyz)/2 − dz² is +0.04, with z along the axis of Vzz. These counts move charge from anions to cations, so they compare only between sites with like neighbours, and to about 0.03 electron. A positive imbalance makes Vzz more positive, but uneven p orbitals, which aren't counted, often outweigh it."]}, "run_times": {"this_property": ["r²SCAN single point with electric field gradients (6 atoms, 4,608 k-points): 16 s on 16 vCPUs (AMD EPYC).", "r²SCAN single point with electric field gradients (6 atoms, 2,250 k-points): 35 s on 4 vCPUs (AMD EPYC).", "r²SCAN single point (6 atoms, 980 k-points): 24 s on 4 vCPUs (AMD EPYC).", "Together these used 8.2 vCPU-minutes."]}}